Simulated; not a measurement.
{"formula": "C15H12F2O2", "space_group": "P-1", "property": "orbital make-up of the electronic states", "method": {"name": "r²SCAN+rVV10, with Löwdin's projections of the states", "program": "our DFT code", "known_error": "In our tests on 61 crystals, our DFT code and VASP agreed within 0.05 eV on a centre and 1 point on a share nine times in ten, but another choice of orbitals often changes a share by 10 to 60% of itself, and typically moves a centre by 0.1 eV, or by 0.3 for an early metal's d and 0.7 for a metal's p."}, "notes": ["Our DFT code projects the states on free atoms' orbitals, made orthogonal by Löwdin's method, and our own script averages over energy, so counts and shares are approximate.", "A shell's centre is the mean energy of the middle 80% of its filled states, over all its element's atoms, and its marks are the means around their 10% and 90% points. Its count includes its share of the bonds, so a formally empty shell has one too.", "What a shell has below the lowest energy that is counted, as in the 2s bands of N, O and F, is left out, so its count can be short.", "Energies are from the valence-band top, and states are counted down to −12 eV. A shell may have gaps between its marks, so its centre is a mean and needn't be a level. Weight in a distant band can pull a mark far out, and the centre too.", "The shares of the highest filled and the lowest empty state are means over any states that are degenerate with them. Those within 0.3 eV can differ, since a flatter band nearby can outweigh that state.", "The rest of the states lies in shells that aren't named, such as most elements' outer s, or in no orbital, as between the atoms.", "The remaining notes are on the crystal's structure and ground state.", "In a crystal of molecules, the gap in r²SCAN+rVV10 was typically 35 to 45% narrower than by G₀W₀ in our tests."], "values": {"filled_shells": {"C 2p": {"electrons_per_atom": 2.7, "centre_eV": -4.76, "lower_mark_eV": -9.1, "upper_mark_eV": -0.8}, "H 1s": {"electrons_per_atom": 0.7, "centre_eV": -5.33, "lower_mark_eV": -9.0, "upper_mark_eV": -2.8}, "O 2p": {"electrons_per_atom": 4.4, "centre_eV": -3.65, "lower_mark_eV": -7.6, "upper_mark_eV": -0.3}, "F 2p": {"electrons_per_atom": 5.3, "centre_eV": -5.8, "lower_mark_eV": -9.2, "upper_mark_eV": -3.1}}, "shares_within_0.3_eV_of_the_valence_band_top_percent": {"C 2p": 67, "O 2p": 29, "H 1s": 3, "the rest": 1}, "shares_within_0.3_eV_of_the_conduction_band_bottom_percent": {"C 2p": 75, "O 2p": 18, "H 1s": 3, "the rest": 4}, "shares_of_the_highest_filled_state_percent": {"C 2p": 67, "O 2p": 29, "H 1s": 3, "the rest": 1}, "shares_of_the_lowest_empty_state_percent": {"C 2p": 76, "O 2p": 16, "H 1s": 4, "the rest": 4}}, "structure": {"cell": {"a": 6.957, "b": 7.848, "c": 11.329, "alpha": 89.79, "beta": 105.09, "gamma": 97.78}, "sites": [["C", "2i", 0.0973, 0.1284, 0.3072], ["C", "2i", 0.0868, 0.7473, 0.5297], ["C", "2i", 0.1095, 0.2199, 0.5142], ["C", "2i", 0.0988, 0.8345, 0.7333], ["C", "2i", 0.1547, 0.3358, 0.8578], ["C", "2i", 0.1965, 0.1578, 0.4296], ["C", "2i", 0.1934, 0.7729, 0.651], ["C", "2i", 0.2027, 0.8528, 0.8669], ["C", "2i", 0.2331, 0.3305, 0.9939], ["C", "2i", 0.2844, 0.6606, 0.0308], ["C", "2i", 0.2927, 0.4909, 0.0723], ["C", "2i", 0.3409, 0.8001, 0.1152], ["C", "2i", 0.3588, 0.4694, 0.1985], ["C", "2i", 0.405, 0.7726, 0.2394], ["C", "2i", 0.4147, 0.6064, 0.2821], ["H", "2i", 0.0243, 0.4044, 0.8324], ["H", "2i", 0.1153, 0.2045, 0.8201], ["H", "2i", 0.1152, 0.9165, 0.9161], ["H", "2i", 0.1726, 0.0823, 0.2437], ["H", "2i", 0.1893, 0.2412, 0.6097], ["H", "2i", 0.2685, 0.407, 0.819], ["H", "2i", 0.3457, 0.7431, 0.6805], ["H", "2i", 0.3535, 0.9259, 0.8844], ["H", "2i", 0.3305, 0.9297, 0.084], ["H", "2i", 0.362, 0.3386, 0.2283], ["H", "2i", 0.4466, 0.8817, 0.3039], ["H", "2i", 0.4625, 0.5849, 0.3791], ["O", "2i", 0.2196, 0.681, 0.9095], ["O", "2i", 0.2486, 0.1912, 0.0429], ["F", "2i", 0.176, 0.6873, 0.4496], ["F", "2i", 0.3885, 0.127, 0.4677]], "relaxed_in": "r²SCAN+rVV10", "starting_structure": "a measured one from the Crystallography Open Database"}, "ground_state": {"method": "r²SCAN+rVV10", "program": "our DFT code", "energy_above_hull_meV_per_atom": 246, "magnetic_order": "none"}, "notes_on_the_results": {"notes": ["The remaining notes are on the crystal's structure and ground state.", "Its volume ends 8% smaller than in the measured structure from which it began. The calculation leaves out thermal and zero-point expansion."]}, "run_times": {"this_property": ["Our DFT code, r²SCAN+rVV10 single point with density of states (62 atoms, 48 k-points, 315-point k-mesh for the density of states): 2.1 min on 16 vCPUs (AMD EPYC)."]}}